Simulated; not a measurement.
{"formula": "Ca2Rh4ZnSb3", "space_group": "P-4m2", "property": "optical response and colour of a metal", "method": {"name": "r²SCAN", "program": "dft", "known_error": "In our tests on 21 metals, its reflectance near 633 nm missed the measured one by 4 percentage points in the median, but by 19 to 28 in copper, TiN and AuAl₂, and in an earlier test by 38 in VN."}, "notes": ["The spectrum is that of independent particles, without local fields or spin–orbit coupling. The free electrons' damping isn't calculated, but taken as 0.1 eV. The transitions between bands are smeared by 0.1 eV, and their lifetimes, which would smooth peaks and dips, are left out.", "A reflectance is a flat surface's at normal incidence, and the colour is that of its mirror reflection in daylight. They and ε are means over polarisations. The film is free-standing and has that mean ε, and the sunlight is AM1.5G. The sphere is far smaller than the wavelength, and a value for a range is a mean over photon energy.", "The lowest plasmon is taken as the first energy at which ε₁ rises through zero with an ε₂ under 2, or under 5 if that zero is sharp. The strongest peak of energy loss can lie far higher. Over 8 eV ε₁ often grazes zero, so the plasmon can be many eV wide, and another zero could have counted. Its energy hasn't been tested against measurement."], "structure": {"cell": {"a": 4.318, "c": 10.844}, "sites": [["Ca", "2g", 0, 0.5, 0.258], ["Rh", "1a", 0, 0, 0], ["Rh", "1b", 0.5, 0.5, 0], ["Rh", "2g", 0, 0.5, 0.6292], ["Zn", "1c", 0.5, 0.5, 0.5], ["Sb", "1d", 0, 0, 0.5], ["Sb", "2g", 0, 0.5, 0.8639]], "relaxed_in": "r²SCAN", "starting_structure": "a calculated one from the Alexandria database"}, "values": {"unscreened_plasma_energy_of_free_electrons_eV": 3.75, "least_unscreened_plasma_energy_over_polarisations_eV": 3.46, "polarisation_of_plasmon_and_onset": "across c", "lowest_plasmon_eV": 13.7, "interband_onset_eV": null, "reflectance_percent": {"450 nm": 48, "550 nm": 53, "633 nm": 56, "650 nm": 58}, "permittivity_at_633_nm": {"ε1": -4.6, "ε2": 14}, "interband_ε2": {"0.5 eV": 56, "0.75 eV": 36, "1 eV": 35, "1.25 eV": 27, "1.5 eV": 20, "2 eV": 14, "3 eV": 7.5, "5 eV": 5.7}, "plasmonic_quality_−ε1/ε2_at_633_nm": 0.33, "colour_CIELAB": {"L*": 78, "a*": 0, "b*": 5, "C*": 5}, "sunlight_absorbed_by_an_opaque_piece_percent": 41, "daylight_through_a_10_nm_film_percent": 33, "width_of_hyperbolic_range_eV": 0.0, "absorption_of_a_small_sphere_in_water_um2_per_um3": {"400 to 700 nm": 25, "700 to 1350 nm": 5.7}, "mean_interband_ε2_from_800_to_2500_nm": 33}, "ground_state": {"method": "r²SCAN", "program": "dft", "energy_above_hull_meV_per_atom": 38, "magnetic_order": "none"}, "notes_on_the_results": {"notes": ["The free electrons' plasma energy is 3.75 eV (3.9 across c and 3.5 along c). The plasmon is given for light polarised across c, where the crystal conducts best. That polarisation's ε₁ first rises through zero at 3.95 eV, but with an ε₂ of 5.5 that is too damped to count as a plasmon. The lowest zero that is sharp, or has little loss, is the plasmon at 13.70 eV.", "For light polarised across c, the ε₂ of the transitions between bands is already over 1 at 0.3 eV, the lowest energy that is looked at, so no onset is given. A clear window, in which it stays under 1 just above the plasmon, is looked for only where the plasmon lies under 5 eV.", "At 633 nm, depending on the polarisation, it reflects 54% across c and 62% along c, a contrast of 8 points.", "The absorption of a small sphere of it in water has no strong, clear peak between 0.5 and 5 eV, but rises to 54 μm² per μm³ by 5 eV. The sphere's plasmon needs ε₁ near −3.5 and a small ε₂.", "From 4.94 eV to 5.82 eV, ε₁ is negative for one polarisation and positive for another, and that is the widest of several such stretches. But to count as hyperbolic it has to be larger in size than ε₂ in both, and no such range is 0.05 eV wide. Within that stretch it comes nearest at 5.32 eV, where ε is 2.3 + 5.2i across c and −0.84 + 6.0i along c."]}, "run_times": {"this_property": ["r²SCAN single point with independent-particle optics (10 atoms, 294 k-points, 147-point k-mesh for the optics, 165 bands, k·p interpolation between the k-points): 1.7 min on 4 vCPUs (AMD EPYC)."]}}